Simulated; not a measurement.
{"formula": "AgCrUS4", "space_group": "Imma", "property": "electric field gradients and quadrupole couplings", "method": {"name": "r²SCAN", "program": "dft", "known_error": "In our tests on 74 crystals, none a known magnet or with a U, 83 quadrupole couplings lay typically 10% from the measured ones, but small ones can be far off, and in four salts with nearly degenerate d orbitals Fe's Mössbauer splittings were mostly 1.6 to 3 times too large."}, "notes": ["The gradients are for atoms at rest. Vzz is the tensor's principal value of largest size. A coupling is the size of eQVzz/h, for the isotope's tabulated quadrupole moment Q (Stone, IAEA, INDC(NDS)-0833, 2021). A site's number counts its element's sites in the structure's order.", "Spin–orbit coupling is left out, which can move the gradients at and beside U. In our tests it moved some heavy elements' by next to nothing, and Bi's in Bi₂Se₃ by over half.", "The gradients are those of the magnetic state, whose order, uneven filling of the orbitals or slight distortion can give a site a gradient or an asymmetry that the structure's symmetry forbids. Where it makes a site's atoms differ, the largest is given. An NQR line leaves out the hyperfine field of that order, which would split it.", "The remaining notes are on the crystal's structure and ground state.", "A partly filled 5f shell has several states in r²SCAN, and a calculation can end in one that is up to 0.1 eV per atom above the lowest, with another gap and another ranking of the magnetic orders.", "The ground state's moments on uranium are the spins alone, without the orbital moments that spin–orbit coupling brings. The real moments on uranium, and their order, may be quite different, or they may vanish.", "r²SCAN puts the filled 5f levels of uranium too high and the empty ones too low, which can close a gap, and then makes its magnetic order unreliable.", "r²SCAN can give a metal moments that are too large, or that the real one lacks, and can choose the wrong order."], "caution": "Some of these results are doubtful; see the notes after them.", "values": {"sites": {"Ag": {"Vzz_1e21_V_per_m2": -5.19, "asymmetry": 0.42}, "Cr": {"Vzz_1e21_V_per_m2": -1.84, "asymmetry": 0.13, "isotope": "53Cr", "quadrupole_coupling_size_MHz": 6.67, "highest_NQR_line_MHz": 3.34}, "U": {"Vzz_1e21_V_per_m2": null}, "S1": {"Vzz_1e21_V_per_m2": -7.25, "asymmetry": 0.33, "Vzz_axis": "towards a neighbouring U", "isotope": "33S", "quadrupole_coupling_size_MHz": 12.2, "highest_NQR_line_MHz": 6.19}, "S2": {"Vzz_1e21_V_per_m2": 6.4, "asymmetry": 0.5, "Vzz_axis": "along c (towards a neighbouring Cr)", "isotope": "33S", "quadrupole_coupling_size_MHz": 10.7, "highest_NQR_line_MHz": 5.59}}}, "structure": {"cell": {"a": 7.323, "b": 8.092, "c": 10.322}, "sites": [["Ag", "4e", 0, 0.25, 0.6618], ["Cr", "4c", 0.25, 0.25, 0.25], ["U", "4a", 0, 0, 0], ["S", "8h", 0, 0.0478, 0.2574], ["S", "8i", 0.2429, 0.25, 0.012]], "relaxed_in": "r²SCAN", "starting_structure": "a calculated one from the Alexandria database"}, "ground_state": {"method": "r²SCAN", "program": "dft", "energy_above_hull_meV_per_atom": 27, "magnetic_order": "ferromagnetic"}, "notes_on_the_results": {"notes": ["In 10²¹ V/m², Vzz comes out as −25.3 (asymmetry 0.57) at U. That isn't given as a value, since the f shell may be partly filled, and this calculation can't be relied on for which of its orbitals are filled.", "By Löwdin's projections, S1's p orbital along the axis of Vzz holds 1.60 electrons, and the two across it 1.54 each on average; S2's p orbital along the axis of Vzz holds 1.50 electrons, and the two across it 1.56 each on average. These counts move charge from anions to cations, so they compare only between sites with like neighbours, and to about 0.03 electron. In our tests an imbalance of under 0.2 electron followed the gradient poorly.", "At Ag and Cr, a coarser mesh of k-points may change the gradient by up to a quarter, or by 0.04 × 10²¹ V/m² where it is small.", "The remaining notes are on the crystal's structure and ground state.", "The gap depends on the magnetic order: on the k-points of the final runs in r²SCAN, an order with opposed spins at +19.6 meV per Cr or U atom has a gap of about 0.3 eV, where the given order has none.", "The ground state's bands, in r²SCAN, touch or overlap only slightly, and that functional can close a real gap.", "Spin–orbit coupling takes the ground state's density of states at the Fermi level from 0.06 to 0.09 per eV per atom."]}, "run_times": {"this_property": ["r²SCAN single point with electric field gradients, 2 runs (14 atoms, spin-polarised): 89 s (320 k-points) and 3.5 min (640 k-points) on 16 vCPUs (Intel Xeon).", "r²SCAN single point (14 atoms, 360 k-points, spin-polarised): 3.4 min on 16 vCPUs (Intel Xeon).", "Together these used 2.2 vCPU-hours."]}}